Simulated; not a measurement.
{"formula": "SrMgZn2In", "space_group": "Imm2", "property": "optical response and colour of a metal", "method": {"name": "r²SCAN", "program": "dft", "known_error": "In our tests on 21 metals, its reflectance near 633 nm missed the measured one by 4 percentage points in the median, but by 19 to 28 in copper, TiN and AuAl₂, and in an earlier test by 38 in VN."}, "notes": ["The spectrum is that of independent particles, without local fields or spin–orbit coupling. The free electrons' damping isn't calculated, but taken as 0.1 eV. The transitions between bands are smeared by 0.1 eV, and their lifetimes, which would smooth peaks and dips, are left out.", "A reflectance is a flat surface's at normal incidence, and the colour is that of its mirror reflection in daylight. They and ε are means over polarisations. The film is free-standing and has that mean ε, and the sunlight is AM1.5G. The sphere is far smaller than the wavelength, and a value for a range is a mean over photon energy. The dip is the lowest clear local minimum from 390 to 750 nm, and its place is only rough.", "The lowest plasmon is taken as the first energy at which ε₁ rises through zero with an ε₂ under 2, or under 5 if that zero is sharp. The strongest peak of energy loss can lie far higher. Over 8 eV ε₁ often grazes zero, so the plasmon can be many eV wide, and another zero could have counted. Its energy hasn't been tested against measurement."], "values": {"unscreened_plasma_energy_of_free_electrons_eV": 5.76, "least_unscreened_plasma_energy_over_polarisations_eV": 5.06, "polarisation_of_plasmon_and_onset": "along a", "lowest_plasmon_eV": 11.0, "interband_onset_eV": null, "reflectance_percent": {"450 nm": 56, "550 nm": 61, "633 nm": 57, "650 nm": 57}, "permittivity_at_633_nm": {"ε1": -3.8, "ε2": 18}, "dip_in_reflectance": {"wavelength_nm": 400, "reflectance_percent": 52}, "interband_ε2": {"0.5 eV": 49, "0.75 eV": 29, "1 eV": 17, "1.25 eV": 14, "1.5 eV": 15, "2 eV": 18, "3 eV": 10, "5 eV": 3.6}, "plasmonic_quality_−ε1/ε2_at_633_nm": 0.2, "colour_CIELAB": {"L*": 82, "a*": -4, "b*": 3, "C*": 5}, "sunlight_absorbed_by_an_opaque_piece_percent": 34, "daylight_through_a_10_nm_film_percent": 25, "width_of_hyperbolic_range_eV": 0.0, "absorption_of_a_small_sphere_in_water_um2_per_um3": {"400 to 700 nm": 20, "700 to 1350 nm": 6.2}, "mean_interband_ε2_from_800_to_2500_nm": 22}, "structure": {"cell": {"a": 4.141, "b": 4.614, "c": 12.389}, "sites": [["Sr", "2a", 0, 0, 0], ["Mg", "2b", 0, 0.5, 0.2387], ["Zn", "2a", 0, 0, 0.599], ["Zn", "2b", 0, 0.5, 0.7171], ["In", "2a", 0, 0, 0.3771]], "relaxed_in": "r²SCAN", "starting_structure": "a calculated one from the Alexandria database"}, "ground_state": {"method": "r²SCAN", "program": "dft", "energy_above_hull_meV_per_atom": 69, "magnetic_order": "none"}, "notes_on_the_results": {"notes": ["The free electrons' plasma energy is 5.76 eV (6.6 along a, 5.1 along b and 5.5 along c). The plasmon is given for light polarised along a, where the crystal conducts best. With the transitions between bands, the lowest plasmon lies at 11.00 eV, where that polarisation's ε₁ rises through zero and ε₂, with the free electrons' part, is 0.45.", "Up to 8 eV, the mean ε₂ of the transitions between bands has a local peak of 18 at 2.0 eV. For light polarised along a, the ε₂ of the transitions between bands is already over 1 at 0.3 eV, the lowest energy that is looked at, so no onset is given. A clear window, in which it stays under 1 just above the plasmon, is looked for only where the plasmon lies under 5 eV.", "At 633 nm, depending on the polarisation, it reflects 58% along a, 56% along b and 58% along c, a contrast of 2 points.", "The absorption of a small sphere of it in water has no strong, clear peak between 0.5 and 5 eV, but rises to 142 μm² per μm³ by 5 eV. The sphere's plasmon needs ε₁ near −3.5 and a small ε₂.", "From 1.31 eV to 1.50 eV, ε₁ is negative for one polarisation and positive for another. But to count as hyperbolic it has to be larger in size than ε₂ in both, and no such range is 0.05 eV wide. Within that stretch it comes nearest at 1.40 eV, where ε is −20 + 9.4i along a, 1.4 + 22i along b and −11 + 15i along c."]}, "run_times": {"this_property": ["r²SCAN single point with independent-particle optics (5 atoms, 540 k-points, 270-point k-mesh for the optics, 69 bands, k·p interpolation between the k-points): 58 s on 4 vCPUs (AMD EPYC)."]}}